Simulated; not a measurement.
{"defect": "a vacancy of O", "passivant": "F", "place": "5.5 Å into the amorphous SiO₂ from interface 1, amorphous HfO₂ under amorphous SiO₂", "stack": "amorphous HfO₂ on amorphous SiO₂", "series": ["the passivants of one O vacancy (at O168, a vacancy of O) in a stack of amorphous HfO₂ on amorphous SiO₂, by the passivant", "F at the O vacancy of amorphous SiO₂ in a stack of amorphous HfO₂ on amorphous SiO₂, by its depth at interface 1, amorphous HfO₂ under amorphous SiO₂"], "model": "The clean cell has 225 atoms and is 11.0 × 11.0 Å in the plane. It repeats 12 Å of amorphous HfO₂ and 12 Å of amorphous SiO₂, with no vacuum. The periodic stack has 12 Å of amorphous HfO₂ and 12 Å of amorphous SiO₂, with two abrupt interfaces and no hydrogen. Both glasses were melted and quenched together, with walls to keep their cations from mixing, on the learned potential NEP89, and then annealed on the learned potential PET-MAD, while a restraint kept the layers from polarising along the normal. This one was chosen from 12 that r²SCAN relaxed, by their energies, gaps, built-in fields and odd coordinations. r²SCAN aged it by keeping whichever of 441 local disturbances lowered it, and relaxed its atoms and its period at a fixed area. It is one model of many possible local structures.", "method": "Plane-wave PAW DFT in our DFT code, with waves that fade out about a cutoff of 510 eV and end at 561, the one k-point (¼, ¼, ¼) and 0.01 eV of Gaussian smearing. The meta-GGA r²SCAN and the screened hybrid HSE06 each relaxed all the atoms, at a fixed lattice. The learned potential PET-MAD, which knows no charge, relaxed 48 starts of the bare defect and 48 with the passivant, and proposed their forms. Rough neutral single points, and then the relaxed states' orbitals, suggested which charges could be stable with the Fermi level between about -0.8 and 6.7 eV on HSE06's scale below. No charge past ±4 was tried, nor past ±2 in a cell that differs from the clean one only by an O atom or an added H. r²SCAN relaxed the likeliest forms, and any that were built by rule, with the charge +2, +1 or 0 when bare and +1, 0 or −1 with the passivant. In each charge that the bare defect or the passivated one held, it also relaxed any new form among the lowest two that another learned potential found from those forms and 32 or more distortions. For the bare and the passivated defect that search had two rounds, whose starts and forms are counted together, repeats included. The second had more and other distortions, and handed up to twice as many forms to r²SCAN. HSE06 relaxed the lowest of them, and further starts. Each charge's lowest state was then solved again with a free spin and a search for lower electronic states. A charge counts only if it stays at the defect, and its periodic images are removed by this study's own solution of Komsa and Pasquarello's model for layered dielectrics. The single points are only of the charges that HSE06 holds. So small a cell can't show a shallow level. A layer's band edges are calculated apart, in the same functional on a k-mesh, and lined up by the potential at its inner atoms. They are the bulk material's, and lack a thin layer's confinement, though a monolayer's are those of the lone sheet. A crystal's have r²SCAN's shift from spin–orbit coupling, which nothing else has, and a glass's lie in the tails of its bands. No energy has vibrations or temperature.", "known_errors": "Against 10 measured activation energies of H₂'s reaction with dangling bonds and of the H's loss, with zero-point terms, HSE06 was 0.35 eV off on average (16% of their size). That missed our marks, but beat predicting no change between like cases. The others' mean misses were: HISS 0.36 eV (17%), r²SCAN 0.39 eV (18%). At the Si and Ge of a channel, its barriers counted from H₂ in the gas were on average 0.33 eV too low (21%), and its energies to free an H atom 0.48 eV too high (18%). Some of the measured barriers count from H₂ dissolved in the oxide, which could move that first error by 0.1 eV (6%) either way. Those are all in Si, SiGe, SiC or SiO₂, and no other material's, passivant's or step's energy was checked. r²SCAN's anharmonic X–H stretches were on average 2.6% from 12 measured ones, some of them on free surfaces. That failed our check, as it did no better between like cases than predicting no change. Against 10 measured levels of dangling bonds at Si and SiC under SiO₂, HSE06 was 0.58 eV off on average (28% of the gap). That failed our check, as it did no better between like cases than predicting no change. On Si its +1/0 levels were on average 0.31 eV too low (28%), and its 0/−1 levels 0.13 eV too high (12%). On SiC those of a C adatom over a second-layer C, which may not be the measured centre, were 2.01 eV too high (62%). Against 46 measured levels of main-group defects in bulk crystals, placed in the middle of such stacks' channels, HSE06 gave a value for 43, and was 0.13 eV off on average (7% of the gap). That missed our marks, but beat predicting no change between like cases. Against 24 measured levels of transition metals placed likewise, HSE06 was 0.18 eV off on average (13% of the gap). That passed our check. Against 9 measured levels in insulators, which are less surely assigned, HSE06 gave a value for 7, and was 0.54 eV off on average (8% of the insulator's calculated gap), mostly too low. That missed our marks, but beat predicting no change between like cases. Against 36 measured valence offsets at insulators, HSE06 was 0.73 eV off on average (36% of their size), mostly too low. That missed our marks, but beat predicting no change between like cases. HSE06's isotropic hyperfine couplings were a median of 22% from 9 measured ones. That missed our marks, but beat predicting no change between like cases. This stack's HSE06 barrier for holes from amorphous HfO₂ into amorphous SiO₂, as a mean over its interfaces, is 0.37 eV (36%) under the median of 2 laboratories' measurements. A 4×4 k-mesh moved r²SCAN's formation energies of seven defects by up to 0.03 eV (about 1%) in a stack on Si that is 12 Å wide, and a Si vacancy's by 0.18 eV (about 5%) in one of 11 Å. The search for forms had one round unless the method says two, and it can miss a lower one, above all in a glass. After one round, a harder search put some charge over 0.1 eV lower in r²SCAN in 18 of 70 random defects, by 0.55 eV on average (19% of those formation energies) and up to 1.3. After two, a third round did so in 8 of 50 others, by 0.47 eV on average (23% of those formation energies) and up to 1.0. A state with fewer than two unpaired electrons had our DFT code's light search for lower electronic states, and its standard one lowered none of 180 such states. In 139 defects, VASP's r²SCAN levels on the same structures differed by 0.02 eV on average (0.8% of the first layer's HSE06 gap). In 73 cases drawn at random, a wider search from another seed found a passivated form over 0.1 eV lower in r²SCAN for 21, by up to 3.44 eV (74% of its binding energy). In 69 cases, VASP's r²SCAN binding energy on the same structures differed by 0.03 eV on average (0.5%).", "notes": ["The lone interstitial: In HSE06's charge −1 it brings the new bond Si140–F226. Charge +1 is lower in part of the gap, with holes in a new bond between two of the stack's anions beside the F.", "Bare: The defect may have further levels in its own layer's wider gap, since a charge whose orbital lies in the bands of amorphous HfO₂ can't be kept on it here.", "With the passivant: The defect may have further levels in its own layer's wider gap, since a charge whose orbital lies in the bands of amorphous HfO₂ can't be kept on it here."], "conventions": "Edges, levels and orbitals count from each functional's own valence edge of amorphous HfO₂, where that layer comes nearest to the bare defect, though a lone interstitial inside that layer counts from the edge at its own place. A built-in field makes that edge vary with depth, which moves any energy that changes the charge. A binding energy is what it takes to remove the passivant, and a reaction energy is negative where passivation gives energy off. An energy at an edge or at mid-gap has the Fermi level there in amorphous HfO₂, and each defect in its lowest held charge. Atoms keep their numbers in the clean stack, added ones follow those, and z runs across the layers. Each near atom is at its periodic image nearest the defect, so a bond may cross the cell's edge. An IAO charge is an atom's charge in our DFT code's intrinsic atomic orbitals.", "band_edges_eV": {"HSE06": {"amorphous HfO₂": {"valence": 0.0, "conduction": 5.55}, "amorphous SiO₂": {"valence": -0.76, "conduction": 6.71}}, "HISS": {"amorphous HfO₂": {"valence": 0.0, "conduction": 6.36}, "amorphous SiO₂": {"valence": -0.87, "conduction": 7.67}}, "TASK": {"amorphous HfO₂": {"valence": 0.0, "conduction": 5.32}, "amorphous SiO₂": {"valence": -0.78, "conduction": 7.72}}, "r²SCAN": {"amorphous HfO₂": {"valence": 0.0, "conduction": 4.44}, "amorphous SiO₂": {"valence": -0.68, "conduction": 5.69}}}, "binding_energy_eV": {"against a free F atom": {"with both in charge +1": {"HSE06": 6.27, "HISS": 6.52, "r²SCAN": 6.42}, "with both in charge 0": {"HSE06": 2.52, "HISS": 2.64, "r²SCAN": 2.85}, "at the valence edge": {"HSE06": 4.25, "HISS": 3.97, "r²SCAN": 5.28}, "at mid-gap": {"HSE06": 4.26, "HISS": 4.65, "r²SCAN": 4.31}, "at the conduction edge": {"HSE06": 4.44, "HISS": 4.63, "r²SCAN": 4.36}}, "against interstitial F, as found at one place 4.8 Å into the amorphous SiO₂": {"at the valence edge, with that as the fluoride ion": {"HSE06": 4.87, "r²SCAN": 4.83}, "at mid-gap, with that as the fluoride ion": {"HSE06": 2.1, "r²SCAN": 1.63}, "at the conduction edge, with that as the fluoride ion": {"HSE06": -0.5, "r²SCAN": -0.54}, "at the valence edge, with that in its lowest charge, which in HSE06 is +1": {"HSE06": 2.65, "r²SCAN": 3.75}}}, "reaction_energy_at_mid-gap_eV": {"exchanging atoms with F₂ molecules": {"HSE06": -3.49, "HISS": -4.0, "r²SCAN": -3.45}, "from HF, giving off 1/2 H₂": {"HSE06": -0.58, "HISS": -0.96, "r²SCAN": -0.64}}, "effect on the gap of amorphous HfO₂": {"bare, it has a deep level in the gap; with the passivant, it has a deep level in the gap": ["HSE06", "HISS", "TASK", "r²SCAN"]}, "lowest_held_charges_as_the_Fermi_level_rises_through_that_gap": {"bare": {"HSE06": ["+2", "0"], "HISS": ["+2", "0"], "TASK": ["+2", "0"], "r²SCAN": ["+2", "0"]}, "passivated": {"HSE06": ["+1", "−1"], "HISS": ["+1", "−1"], "TASK": ["+1", "−1"], "r²SCAN": ["+1", "−1"]}}, "charge_transition_levels_eV": {"bare": {"+2/+1, which are never the lowest together in HSE06": {"HSE06": 2.02, "HISS": 2.55, "TASK": 1.74, "r²SCAN": 1.14}, "+2/0": {"HSE06": 1.39, "HISS": 1.93, "TASK": 0.97, "r²SCAN": 0.62}, "+1/0, which are never the lowest together in HSE06": {"HSE06": 0.77, "HISS": 1.31, "TASK": 0.2, "r²SCAN": 0.11}}, "passivated": {"+1/0, which are never the lowest together in HSE06": {"HSE06": 4.52, "HISS": 5.19, "TASK": 4.2, "r²SCAN": 3.68}, "+1/−1": {"HSE06": 4.08, "HISS": 4.78, "TASK": 3.68, "r²SCAN": 3.31}, "0/−1, which are never the lowest together in HSE06": {"HSE06": 3.63, "HISS": 4.37, "TASK": 3.16, "r²SCAN": 2.94}}}, "agreement_of_the_functionals": {"spread_of_the_binding_energy_at_mid-gap": "0.39 eV, or 9% of HSE06's binding energy", "all_give_the_reaction_with_the_elements_one_sign": true}, "bare_at_mid-gap_in_HSE06": [{"charge": "0", "net_spin_moment_mu_B": 0, "atoms": [{"atom": "Si121", "bonds_angstrom": {"O182": 1.616, "O165": 1.621, "O93": 1.632, "Si139": 2.329}, "bond_angles_degrees": [103.7, 105.5, 105.7, 109.8, 112.2, 119.2], "iao_charge": 1.37, "iao_charge_in_the_clean_stack": 1.83}, {"atom": "Si139", "bonds_angstrom": {"O217": 1.618, "O156": 1.62, "O51": 1.637, "Si121": 2.329}, "bond_angles_degrees": [96.1, 105.4, 106.1, 111.3, 117.1, 120.1], "iao_charge": 1.4, "iao_charge_in_the_clean_stack": 1.85}], "distances_across_the_defect_angstrom": {"Si121–Si139": 2.33}, "new_bonds_angstrom": {"Si121–Si139": 2.33}, "largest_move_of_a_host_atom_angstrom": {"within 5 Å": 0.39, "beyond": 0.2}, "localised_orbitals": [{"eV": 0.1, "spin": "both", "filling": 1.0, "share_on_the_near_atoms": 0.92, "largest_shares": {"Si121": 0.23, "Si139": 0.22, "O217": 0.12, "O182": 0.1}}], "included_correction_for_periodic_images_eV": 0.0}], "passivated_in_HSE06": [{"charge": "+1", "net_spin_moment_mu_B": 0, "atoms": [{"atom": "F226", "bonds_angstrom": {"Si121": 1.687, "Si139": 1.693}, "bond_angles_degrees": [152.4], "iao_charge": -0.44}, {"atom": "Si121", "bonds_angstrom": {"O182": 1.567, "O165": 1.575, "O93": 1.58, "F226": 1.687}, "bond_angles_degrees": [98.0, 101.0, 105.5, 113.2, 114.7, 120.6], "iao_charge": 1.88, "iao_charge_in_the_clean_stack": 1.83}, {"atom": "Si139", "bonds_angstrom": {"O156": 1.571, "O217": 1.573, "O51": 1.575, "F226": 1.693}, "bond_angles_degrees": [94.8, 101.5, 102.7, 115.0, 115.8, 120.9], "iao_charge": 1.9, "iao_charge_in_the_clean_stack": 1.85}], "distances_across_the_defect_angstrom": {"Si121–Si139": 3.28}, "new_bonds_angstrom": {"Si121–F226": 1.69, "Si139–F226": 1.69}, "largest_move_of_a_host_atom_angstrom": {"within 5 Å": 0.31, "beyond": 0.11}, "included_correction_for_periodic_images_eV": 0.17, "near_atoms_angstrom": {"F226": [0.26, -0.54, -0.85], "Si121": [1.7, 0.03, -0.18], "O165": [1.27, 0.87, 1.08], "Si139": [-1.34, -0.33, -1.38], "O217": [-1.33, 1.23, -1.2], "O156": [-2.12, -1.25, -0.38], "O93": [2.35, -1.37, 0.15], "O182": [2.25, 0.91, -1.36], "O87": [-0.92, -2.04, 1.77], "O111": [0.59, -2.96, -0.86], "O51": [-1.28, -0.83, -2.87], "Si147": [-2.01, -2.52, 0.67], "Si123": [1.79, -2.9, 0.21], "Si143": [2.35, 1.15, 2.28], "Si151": [-1.18, 2.67, -1.94], "O67": [1.68, 0.56, 3.6], "O196": [2.46, -0.97, -3.1], "Si155": [3.1, 0.49, -2.69], "Si124": [-0.47, -4.15, -1.21]}}, {"charge": "0", "net_spin_moment_mu_B": 1, "atoms": [{"atom": "F226", "bonds_angstrom": {"Si121": 1.596}, "iao_charge": -0.52}, {"atom": "Si121", "bonds_angstrom": {"O165": 1.589, "F226": 1.596, "O93": 1.609, "O182": 1.609}, "bond_angles_degrees": [100.7, 102.4, 104.8, 112.1, 115.3, 118.6], "iao_charge": 1.8, "iao_charge_in_the_clean_stack": 1.83}, {"atom": "Si139", "bonds_angstrom": {"O217": 1.614, "O51": 1.62, "O156": 1.621}, "bond_angles_degrees": [106.1, 108.0, 114.0], "iao_charge": 1.43, "iao_charge_in_the_clean_stack": 1.85}, {"atom": "Hf28", "bonds_angstrom": {"O115": 2.007, "O75": 2.028, "O183": 2.043, "O216": 2.074, "O92": 2.097, "O212": 2.364}, "iao_charge": 1.59, "iao_charge_in_the_clean_stack": 1.59}, {"atom": "O89", "bonds_angstrom": {"Hf26": 1.981, "Hf2": 2.213, "Hf31": 2.264}, "bond_angles_degrees": [88.0, 108.0, 148.4], "iao_charge": -0.78, "iao_charge_in_the_clean_stack": -0.8}], "distances_across_the_defect_angstrom": {"Si121–Si139": 2.86}, "new_bonds_angstrom": {"Si121–F226": 1.6}, "broken_bonds_angstrom": {"Hf28–O89": 2.89}, "largest_move_of_a_host_atom_angstrom": {"within 5 Å": 0.94, "beyond": 0.31}, "hirshfeld_spins": {"Si139": 0.5, "Si121": 0.1}, "hyperfine_couplings_MHz": [{"atom": "Si139", "isotope": "Si-29", "isotropic": -1059.8, "principal_values": [-1172.9, -1003.5, -1003.1]}, {"atom": "F226", "isotope": "F-19", "isotropic": 324.9, "principal_values": [218.4, 221.6, 534.7]}, {"atom": "O182", "isotope": "O-17", "isotropic": -56.6, "principal_values": [-74.4, -47.9, -47.5]}, {"atom": "O217", "isotope": "O-17", "isotropic": -49.4, "principal_values": [-66.0, -41.4, -40.7]}], "localised_orbitals": [{"eV": 2.24, "spin": "up", "filling": 1.0, "share_on_the_near_atoms": 0.96, "largest_shares": {"Si139": 0.47, "O182": 0.09, "O156": 0.08, "F226": 0.07}}, {"eV": 5.5, "spin": "down", "filling": 0.0, "share_on_the_near_atoms": 0.92, "largest_shares": {"Si139": 0.42, "F226": 0.08, "Si121": 0.08, "O182": 0.07}}], "included_correction_for_periodic_images_eV": 0.0}, {"charge": "−1", "net_spin_moment_mu_B": 0, "atoms": [{"atom": "F226", "bonds_angstrom": {"Si121": 1.684}, "iao_charge": -0.59}, {"atom": "Si121", "bonds_angstrom": {"O165": 1.67, "O93": 1.678, "F226": 1.684, "O182": 1.7, "Si139": 2.322}, "iao_charge": 1.49, "iao_charge_in_the_clean_stack": 1.83}, {"atom": "Si139", "bonds_angstrom": {"O156": 1.651, "O217": 1.652, "O51": 1.67, "Si121": 2.322}, "bond_angles_degrees": [96.7, 100.6, 101.8, 109.6, 116.0, 129.8], "iao_charge": 1.27, "iao_charge_in_the_clean_stack": 1.85}], "distances_across_the_defect_angstrom": {"Si121–Si139": 2.32}, "new_bonds_angstrom": {"Si121–Si139": 2.32, "Si121–F226": 1.68}, "largest_move_of_a_host_atom_angstrom": {"within 5 Å": 0.77, "beyond": 0.25}, "localised_orbitals": [{"eV": 2.55, "spin": "both", "filling": 1.0, "share_on_the_near_atoms": 0.97, "largest_shares": {"Si139": 0.32, "Si121": 0.18, "O182": 0.12, "F226": 0.11}}], "included_correction_for_periodic_images_eV": 0.17}], "higher_forms_with_the_passivant": {"charge +1": {"r²SCAN": [{"eV_higher": 0.81, "net_spin_moment_mu_B": 0, "new_bonds_angstrom": {"O44–Si136": 1.99, "Si121–O217": 1.85, "Si139–F226": 1.57}}]}, "charge 0": {"r²SCAN": [{"eV_higher": 0.09, "net_spin_moment_mu_B": 1, "new_bonds_angstrom": {"Si121–F226": 1.57}}, {"eV_higher": 0.5, "net_spin_moment_mu_B": 1, "new_bonds_angstrom": {"Si139–F226": 1.57}}]}, "charge −1": {"r²SCAN": [{"eV_higher": 1.41, "net_spin_moment_mu_B": 0, "new_bonds_angstrom": {"Si121–F226": 1.56}}]}}, "run_times": ["r²SCAN relaxation in our DFT code, 48 runs (224 to 226 atoms): 109 to 2,841 s each on 16 vCPUs (AMD EPYC, Intel Xeon).", "search of the defect's forms with the learned potential PET-MAD, 6 runs (224 to 226 atoms): 183 to 392 s each on 16 vCPUs (AMD EPYC, Intel Xeon).", "r²SCAN single point with a search for lower states in our DFT code, 8 runs (224 to 226 atoms): 203 to 711 s each on 16 vCPUs (AMD EPYC, Intel Xeon).", "r²SCAN rough single points on the proposed forms in our DFT code, 9 runs (224 to 226 atoms): 103 to 252 s each on 16 vCPUs (AMD EPYC, Intel Xeon).", "relaxations with a learned potential, and not DFT, 18 runs (224 to 226 atoms): 6 to 20 s each on one shared H100.", "HSE06 relaxation in our DFT code, 6 runs (224 to 226 atoms): 378 to 1,283 s each on 16 vCPUs (AMD EPYC, Intel Xeon 6975P-C, Intel Xeon Platinum 8488C).", "HSE06 single point with a search for lower states in our DFT code, 3 runs (225 to 226 atoms): 48 to 57 s each on one H200.", "HSE06 relaxation in our DFT code (224 atoms): 1,314 s on 32 vCPUs (Intel Xeon).", "HSE06 single point with a search for lower states in our DFT code, 3 runs (224 atoms): 947 to 2,074 s each on 32 vCPUs (AMD EPYC, Intel Xeon).", "HISS single point with a search for lower states in our DFT code, 3 runs (224 atoms): 1,051 to 1,500 s each on 32 vCPUs (AMD EPYC).", "HISS single point with a search for lower states in our DFT code (225 atoms): 75 s on one H200.", "TASK single point with a search for lower states in our DFT code, 4 runs (224 to 225 atoms): 191 to 300 s each on 16 vCPUs (AMD EPYC).", "r²SCAN relaxation in our DFT code, 19 runs (225 atoms): 14 to 32 s each on one H100.", "r²SCAN single point with a search for lower states in our DFT code, 3 runs (225 atoms): 15 to 16 s each on one H100.", "HSE06 relaxation in our DFT code, 3 runs (225 atoms): 21 to 36 s each on one H100.", "HSE06 single point with a search for lower states in our DFT code, 4 runs (225 to 226 atoms): 46 to 73 s each on one H100.", "HISS single point with a search for lower states in our DFT code, 3 runs (225 atoms): 58 to 68 s each on one H100.", "TASK single point with a search for lower states in our DFT code, 3 runs (225 atoms): 15 to 16 s each on one H100.", "HSE06 relaxation in our DFT code (226 atoms): 88 s on one H200."]}